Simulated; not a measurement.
{"material": "amorphous Nb₀.₆Ti₀.₄O₂.₃ on 4H-SiC", "family": "amorphous insulators on GaN and silicon carbide", "design": {"channel": "4H-SiC", "host": "Nb", "guest": "Ti", "share": 0.4, "nitrogen": 0}, "what": "one cell of amorphous Nb₀.₆Ti₀.₄O₂.₃", "formula": "Nb18Ti12O69", "method": "Quenched from the melt with the learned potential PET-MAD, which also gave the vibrations, and relaxed with its cell in r²SCAN (our DFT code). The gap with vibrations is from one snapshot, so its difference from the gap at rest is noisy. A gap is at Γ. It passes over one filled level for every 20 anions, and up to as many empty ones that are spread over fewer than ten atoms. The optical permittivity is from r²SCAN in VASP.", "check_against_measurements": {"summary": "Barriers for holes were compared with 18 photoemission values from three groups, mostly of simple oxides on GaN. A change of insulator within one group's values was 0.63 eV off, against 1.03 eV for predicting no change, but among the metal oxides alone it was hardly better than predicting no change. Barriers for electrons failed the same check (1.6 eV off, no better than no change), and oxynitrides, the interface's own dipole and the other properties are unchecked.", "properties": {"barrier for holes": {"bar": "missed, with an error in a change of 0.63 eV, where 0.5 was allowed and predicting no change gives 1.03", "least_change_taken_as_resolved": "0.65 eV"}}, "failed": {"barrier for electrons": "an error in a change of 1.63 eV, against a bar of 0.50 and 1.60 for predicting no change"}}, "known_limit": "Against 12 measured cases on GaN and SiC, ten of this method's conduction edges were within about 0.8 eV, as often high as low. MgO's was about 3 eV too low, and that of an oxide of Al and Ti 1.5 eV too high. So a change in the barrier for electrons between insulators was no better than predicting none.", "caveats": ["By our own rule, a cell is partly crystallised if its cations' strongest Bragg peak is over half a perfect crystal's. Glassy ones have 0.15 to 0.4 of it, and some lie between.", "The hybrid's gaps of these glasses can miss those of real films by about 2 eV either way. Silica's is 9.9 eV against a measured 8.9 (Afanas'ev and Stesmans, 2000), and MgO's barriers on GaN are 2.3 eV for holes and 0.1 for electrons, against a measured 1.2 and 2.8 (Supardan and colleagues, 2019)."], "quench_ps": 14.4, "partly_crystallised": false, "density_g_cm3": 3.299, "optical_permittivity_zz": 3.927, "gap_ev": {"r2scan": 3.34, "hse06": 4.37, "dielectric_dependent_pbe0": 5.174, "dielectric_dependent_pbe0_with_vibrations": 5.112}, "cations": {"Nb": {"anions_around": 5.167, "median_bond_angstrom": 1.93}, "Ti": {"anions_around": 4.917, "median_bond_angstrom": 1.858}}, "largest_force_left_ev_angstrom": 0.054, "structure_from_learned_potential": {"lattice_angstrom": [[11.836, 0.0, 0.0], [0.0, 11.836, 0.0], [0.0, 0.0, 11.836]], "sites_fractional": [["O", 0.015, 0.4908, 0.7689], ["Nb", 0.182, 0.182, 0.3787], ["Nb", 0.773, 0.3982, 0.509], ["O", 0.9078, 0.1205, 0.0844], ["O", 0.8296, 0.227, 0.4773], ["O", 0.6479, 0.3159, 0.4326], ["O", 0.7065, 0.5318, 0.4721], ["Nb", 0.9405, 0.5175, 0.0909], ["O", 0.6774, 0.755, 0.8657], ["O", 0.7539, 0.1569, 0.2523], ["Ti", 0.7602, 0.1443, 0.0802], ["O", 0.2276, 0.5707, 0.0041], ["O", 0.4268, 0.7858, 0.7565], ["O", 0.7472, 0.8028, 0.361], ["O", 0.9373, 0.0072, 0.5243], ["Nb", 0.0344, 0.4719, 0.3538], ["O", 0.3373, 0.2214, 0.6854], ["O", 0.1219, 0.3463, 0.3744], ["Ti", 0.5595, 0.602, 0.5101], ["O", 0.5684, 0.8882, 0.2377], ["O", 0.5379, 0.149, 0.3771], ["Nb", 0.5021, 0.9814, 0.1197], ["O", 0.9255, 0.4418, 0.4709], ["O", 0.4855, 0.1361, 0.1388], ["Ti", 0.8994, 0.1384, 0.5887], ["O", 0.9756, 0.8069, 0.4259], ["O", 0.0038, 0.4073, 0.9978], ["O", 0.2206, 0.6237, 0.7286], ["Ti", 0.7593, 0.2237, 0.8086], ["O", 0.6018, 0.542, 0.9042], ["Nb", 0.4801, 0.3004, 0.3682], ["O", 0.0443, 0.683, 0.5951], ["O", 0.7481, 0.3658, 0.6586], ["O", 0.0194, 0.2131, 0.6412], ["O", 0.1898, 0.1357, 0.524], ["O", 0.3301, 0.2716, 0.385], ["O", 0.5075, 0.725, 0.0189], ["Nb", 0.8433, 0.884, 0.4703], ["O", 0.6857, 0.0023, 0.1105], ["O", 0.728, 0.0113, 0.45], ["O", 0.744, 0.3055, 0.0951], ["Ti", 0.2444, 0.4822, 0.1294], ["Nb", 0.4297, 0.2698, 0.801], ["O", 0.361, 0.9297, 0.159], ["O", 0.7252, 0.564, 0.7333], ["Ti", 0.9699, 0.0561, 0.2118], ["Nb", 0.3228, 0.7131, 0.6535], ["O", 0.2282, 0.7973, 0.5657], ["Ti", 0.6753, 0.4122, 0.0203], ["O", 0.3549, 0.5582, 0.2113], ["O", 0.5319, 0.3473, 0.0036], ["Nb", 0.0443, 0.6448, 0.7414], ["O", 0.0851, 0.7473, 0.8631], ["O", 0.736, 0.7546, 0.1092], ["Ti", 0.4275, 0.2663, 0.0715], ["O", 0.191, 0.8377, 0.3517], ["O", 0.4877, 0.4615, 0.4063], ["O", 0.7222, 0.3729, 0.8764], ["O", 0.0092, 0.6496, 0.0561], ["O", 0.9063, 0.2609, 0.8367], ["Ti", 0.2165, 0.9186, 0.2271], ["Nb", 0.7401, 0.7163, 0.7211], ["O", 0.9077, 0.4888, 0.2462], ["Ti", 0.0212, 0.3564, 0.8492], ["O", 0.293, 0.7988, 0.9416], ["Nb", 0.6486, 0.6616, 0.0], ["O", 0.4912, 0.9486, 0.9625], ["Ti", 0.4352, 0.815, 0.9084], ["Nb", 0.1628, 0.7161, 0.9994], ["O", 0.8655, 0.9491, 0.2558], ["Nb", 0.7258, 0.8683, 0.2181], ["Nb", 0.5027, 0.5385, 0.259], ["Nb", 0.1725, 0.174, 0.6908], ["O", 0.6029, 0.5403, 0.1314], ["O", 0.4947, 0.3509, 0.2219], ["O", 0.4054, 0.6346, 0.5488], ["O", 0.1508, 0.2859, 0.8145], ["Nb", 0.6126, 0.4437, 0.7598], ["O", 0.1101, 0.603, 0.3969], ["O", 0.5449, 0.6552, 0.3485], ["Ti", 0.1141, 0.7501, 0.4553], ["O", 0.554, 0.4845, 0.6223], ["O", 0.4433, 0.4233, 0.8011], ["O", 0.1689, 0.0449, 0.7548], ["O", 0.1075, 0.4842, 0.1916], ["Nb", 0.7004, 0.1535, 0.3926], ["O", 0.1787, 0.7885, 0.1329], ["O", 0.8924, 0.7003, 0.7645], ["O", 0.0896, 0.9827, 0.1642], ["O", 0.5831, 0.2625, 0.7586], ["O", 0.7893, 0.1246, 0.6928], ["O", 0.6209, 0.7049, 0.602], ["O", 0.0329, 0.147, 0.3201], ["O", 0.2469, 0.0696, 0.2956], ["O", 0.792, 0.5412, 0.0292], ["O", 0.7202, 0.1429, 0.9295], ["O", 0.3824, 0.2007, 0.9351], ["O", 0.8017, 0.8255, 0.6057], ["O", 0.2952, 0.3419, 0.1047]]}, "structure_after_r2scan": {"lattice_angstrom": [[11.807, -0.298, -0.125], [-0.298, 12.063, -0.008], [-0.125, -0.008, 11.849]], "sites_fractional": [["O", 0.0156, 0.485, 0.761], ["Nb", 0.1798, 0.1908, 0.3858], ["Nb", 0.7791, 0.3991, 0.5134], ["O", 0.8997, 0.1252, 0.0818], ["O", 0.8326, 0.231, 0.4857], ["O", 0.6553, 0.3124, 0.4311], ["O", 0.7181, 0.5291, 0.4754], ["Nb", 0.9416, 0.5097, 0.0951], ["O", 0.7031, 0.7457, 0.8668], ["O", 0.7851, 0.1603, 0.2584], ["Ti", 0.7535, 0.1498, 0.0829], ["O", 0.2265, 0.5746, 0.0148], ["O", 0.4317, 0.7883, 0.7492], ["O", 0.7295, 0.8127, 0.3673], ["O", 0.9377, 0.0137, 0.5239], ["Nb", 0.0397, 0.4675, 0.3542], ["O", 0.3316, 0.2262, 0.6935], ["O", 0.1357, 0.3551, 0.384], ["Ti", 0.5667, 0.5912, 0.5078], ["O", 0.5531, 0.8799, 0.2266], ["O", 0.5491, 0.1497, 0.3554], ["Nb", 0.4918, 0.986, 0.1213], ["O", 0.9332, 0.4392, 0.4724], ["O", 0.4869, 0.1415, 0.1286], ["Ti", 0.8916, 0.1374, 0.5941], ["O", 0.9686, 0.8048, 0.4365], ["O", 0.0016, 0.4102, 0.9942], ["O", 0.228, 0.625, 0.7227], ["Ti", 0.7493, 0.2218, 0.8102], ["O", 0.6112, 0.5389, 0.9031], ["Nb", 0.4897, 0.2959, 0.3611], ["O", 0.0543, 0.6664, 0.5842], ["O", 0.752, 0.3658, 0.6624], ["O", 0.0105, 0.2155, 0.6524], ["O", 0.178, 0.1479, 0.5313], ["O", 0.3407, 0.2636, 0.3877], ["O", 0.5167, 0.7185, 0.0014], ["Nb", 0.8446, 0.8893, 0.4691], ["O", 0.6777, 0.012, 0.1267], ["O", 0.7285, 0.0201, 0.4533], ["O", 0.7343, 0.3064, 0.1001], ["Ti", 0.2438, 0.4777, 0.1296], ["Nb", 0.4313, 0.2729, 0.807], ["O", 0.3464, 0.9511, 0.162], ["O", 0.7327, 0.5639, 0.7357], ["Ti", 0.9513, 0.071, 0.2193], ["Nb", 0.3331, 0.7086, 0.6429], ["O", 0.2393, 0.7867, 0.5508], ["Ti", 0.672, 0.4112, 0.02], ["O", 0.3567, 0.551, 0.2168], ["O", 0.5261, 0.3434, 0.9918], ["Nb", 0.0542, 0.6339, 0.7316], ["O", 0.0885, 0.7319, 0.8615], ["O", 0.732, 0.7599, 0.116], ["Ti", 0.421, 0.2651, 0.0672], ["O", 0.1755, 0.8406, 0.342], ["O", 0.4999, 0.4536, 0.4025], ["O", 0.7225, 0.3717, 0.8801], ["O", 0.0145, 0.6426, 0.0697], ["O", 0.8987, 0.2602, 0.8412], ["Ti", 0.198, 0.9343, 0.2259], ["Nb", 0.7535, 0.7154, 0.7165], ["O", 0.909, 0.4742, 0.2482], ["Ti", 0.017, 0.3554, 0.8485], ["O", 0.3009, 0.7825, 0.9426], ["Nb", 0.6581, 0.6602, 0.998], ["O", 0.4878, 0.9442, 0.9682], ["Ti", 0.4387, 0.8105, 0.904], ["Nb", 0.1593, 0.7152, 0.0022], ["O", 0.8577, 0.9523, 0.2698], ["Nb", 0.7135, 0.8715, 0.2228], ["Nb", 0.507, 0.5321, 0.2558], ["Nb", 0.1653, 0.1794, 0.7001], ["O", 0.6013, 0.5383, 0.126], ["O", 0.4954, 0.3511, 0.216], ["O", 0.4143, 0.6252, 0.5471], ["O", 0.1463, 0.2887, 0.8233], ["Nb", 0.6202, 0.444, 0.7588], ["O", 0.1075, 0.6079, 0.3826], ["O", 0.5547, 0.646, 0.3479], ["Ti", 0.1112, 0.7485, 0.4485], ["O", 0.5619, 0.4757, 0.6185], ["O", 0.4504, 0.4236, 0.7973], ["O", 0.156, 0.0511, 0.7598], ["O", 0.1072, 0.472, 0.193], ["Nb", 0.7101, 0.1557, 0.3896], ["O", 0.1645, 0.8176, 0.113], ["O", 0.9064, 0.6985, 0.7433], ["O", 0.0689, 0.9975, 0.1752], ["O", 0.5815, 0.2608, 0.7592], ["O", 0.7805, 0.1239, 0.6966], ["O", 0.6313, 0.6945, 0.601], ["O", 0.0293, 0.1621, 0.3214], ["O", 0.233, 0.0734, 0.3072], ["O", 0.7946, 0.54, 0.0355], ["O", 0.7098, 0.143, 0.932], ["O", 0.3678, 0.2002, 0.934], ["O", 0.7998, 0.8369, 0.6068], ["O", 0.2932, 0.3425, 0.1005]]}, "run_times": ["r²SCAN and HSE06 on the channel's crystal in our DFT code (8 atoms): 8 s on 16 vCPUs (Intel Xeon).", "melt, quench and vibrations of the glass with PET-MAD, 6 runs (99 atoms): 2,162 to 2,311 s each on 4 vCPUs (AMD EPYC).", "r²SCAN relaxation of the glass in our DFT code, 6 runs (99 atoms): 244 to 879 s each on 16 vCPUs (Intel Xeon).", "levels of the glass in our DFT code, once with HSE06 and twice with dielectric-dependent PBE0, 6 runs (99 atoms): 373 to 665 s each on 16 vCPUs (Intel Xeon).", "melt and quench of the insulator on the channel with PET-MAD, 10 runs (279 atoms): 1,101 to 1,541 s each on 16 vCPUs (AMD EPYC).", "r²SCAN relaxation of the stack in our DFT code, 10 runs (375 atoms): 203 to 591 s each on 16 vCPUs (Intel Xeon)."]}